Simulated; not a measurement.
{"material": "amorphous SiO₂/largely crystalline HfO₂ with an oxide layer of 75% W and 25% Lu", "family": "dipole layers between amorphous silica and largely crystalline hafnia", "design": {"dopant": "Lu", "codopant": "W", "share": 75}, "added_cations_1e14_per_cm2": {"Lu": 1.81, "W": 5.44}, "method": "Learned potentials made this structure. NEP89 quenched the two films, and PET-MAD relaxed them, and then, with every mass set to 25 u, melted the middle of the stack at 5000 K, held it at 3200 K for 4.5 ps, cooled it to 1400 K in 9 ps and then to 100 K, and relaxed it. r²SCAN in our DFT code at 500 eV (PAW, Γ point, dipole correction) then relaxed it for up to 12 steps, towards 0.12 eV/Å. Atoms tagged 0 stayed where the potentials put them, and those tagged 2 moved as one body. The undoped stacks' and crystalline oxides' values were calculated beforehand in our DFT code, with the same PAW files. A threshold shift is the vacuum step of a blank, which is the same stack with a layer of HfO₂, less this stack's.", "check_against_measurements": {"summary": "This method missed its check against measured shifts twice. At first, against the stack with no layer, only three of La, Al, Y, Mg and Sc had the right sign, where four were asked. The blank was brought in after that, and Ti, Ta, Sr and three lanthanides were tried, the last with Y standing in for them in the melt. Differences between layers were then 0.32 V off (root mean square), where 0.25 was allowed and predicting no change gives 0.44. Against the blank, ten of the 11 shifts were too negative, and two of the three measured as positive weren't reproduced. The most negative shift was about twice the largest reported for it, and for the four new elements with negative measured shifts, differences were no better than predicting none. So the check supports a large change's direction, and not its size. Most measured doses are unknown, and two values are inferred from abstracts. The other elements, and the gap, thickness and energy, are unchecked.", "properties": {"threshold shift": {"bar": "missed, with differences between layers 0.32 V off, where 0.25 was allowed and predicting no change gives 0.44, and two of three measured positive shifts not reproduced", "least_change_taken_as_resolved": "0.75 V"}}}, "limits": "There is no silicon channel, gate metal or fixed charge, and the layer was put at the interface by hand. The potentials have no explicit long-range electrostatics. PET-MAD's energies favour large dipoles more than r²SCAN's do, so it probably exaggerates differences between layers. The slab's free faces can set its gap. The melt's height is fixed by an assumed volume for each oxide, which the added thickness mostly repeats.", "zero_of_the_shifts": "The blank only adds HfO₂ to HfO₂, which should shift nothing, yet its vacuum step lies 0.26 ± 0.05 V from that of the stack with no layer, for an unknown cause. So the zero of these shifts is unsure by about that much, and those from the blank were mostly more negative than the measured ones. This layer's mean shift is negative from the blank and positive from the stack with no layer, so the calculation doesn't show which way it moves a threshold.", "cells": 126, "threshold_shift_V": {"mean": -0.038, "standard_error": 0.074}, "added_thickness_angstrom": {"mean": 3.93, "standard_error": 0.027}, "slab_gap_r2SCAN_plus_HSE06_opening_eV": {"mean": 3.758, "standard_error": 0.041}, "energy_per_cation_from_crystalline_oxide_eV": {"mean": 0.058, "standard_error": 0.032}, "single_cells_shifts_V": [-0.5, -1.34, -0.34, -1.57, 0.37, 1.0, -0.76, 0.08, 0.15, 1.06, -0.2, 0.33, 1.26, -0.33, 0.1, 0.76, -0.47, -1.1, 0.93, 1.09, -0.51, -0.55, -0.1, -0.93, 0.2, 1.12, -1.13, -0.66, -0.86, 1.17, 0.18, 0.01, -1.07, -0.48, 0.08, 0.47, -0.15, 0.66, -0.72, 0.19, 0.96, -1.08, 1.0, -1.03, -1.14, 0.42, 0.7, 1.46, 0.98, -0.11, 0.49, -1.09, 1.44, 0.48, -1.17, 0.0, -0.52, 0.58, -0.16, -0.12, -0.46, 2.17, 0.38, -0.12, -0.85, -0.17, 0.86, -0.27, -0.08, -0.83, -0.33, -1.75, 0.26, 1.4, -0.36, 1.09, -0.57, -1.15, -0.12, -0.57, -1.05, -0.21, 0.65, -0.84, -0.02, 0.31, 0.08, -0.2, -0.01, -0.29, -0.55, 0.42, 1.07, -1.11, -0.51, -0.07, 0.47, -0.7, 1.01, -0.86, -1.23, 0.57, 0.02, 1.48, -0.26, 0.64, 0.04, 1.33, -0.64, -0.23, -1.5, -0.29, -1.1, 1.69, 0.38, 0.25, -0.47, 0.27, 1.37, 0.44, -0.58, -2.19, -0.39, -1.54, 0.72, 0.77], "report": "Means over 126 cells, each ± its standard error. Learned potentials melted, quenched and relaxed them, and r²SCAN relaxed their middles further.\nLeft out: 1 because an atom of the melt reached an outer face; 1 because the gap was under 0.2 eV.\nThreshold shift from the blank: −0.04 ± 0.07 V. Single cells scatter by 0.83 V, with quartiles of −0.57, −0.10 and +0.49 V.\nThat is a dipole of −0.01 ± 0.03 D for each added cation, counted positive where the hafnia's side is positive.\nFrom the stack with no layer, the shift would be +0.24 ± 0.08 V. The check against measurements didn't settle which zero is better. The two zeros give opposite signs here.\nFormal ionic charges on the same atoms, with no electronic screening, would give +1.08 ± 0.35 V from the blank.\nIn 4 of the cells, HSE06 at fixed atoms moves the shift by −0.07 ± 0.01 V. That isn't included.\nNo measured shift was compared for Lu.\nNo measured shift was compared for W.\nLu: effective coordination number 5.2, with Lu–O bonds of 2.19 Å. Of its oxygens, 27% also bind Si and 36% Hf. Its depths have a standard deviation of 2.0 Å.\nW: effective coordination number 4.4, with W–O bonds of 1.83 Å. Of its oxygens, 15% also bind Si and 50% Hf. Its depths have a standard deviation of 1.8 Å.\nAgainst the stack with no layer, Si–O–Si bridges change by +0.6 ± 0.2 a cell, and oxygens on just one Si by −1.1 ± 0.3. Against the blank, whose HfO₂ itself opens about two bridges, they change by +2.6 ± 0.2 and −5.2 ± 0.3.\nThickness added to the stack with no layer: +3.93 ± 0.03 Å. The melt was held 3.74 Å taller, by an assumed 51.5 Å³ for each added cation with its oxygen, so this thickness mostly repeats an input.\nGap of the whole slab: 3.76 ± 0.04 eV, against 5.09 in the blank. It is r²SCAN's mean of 2.72 eV, plus the 1.04 eV that HSE06 adds in 4 of the cells.\nIn r²SCAN the highest filled state lies 94% on O, with 36% in the two unmelted outer layers. In r²SCAN the lowest empty state lies 56% on W, 39% on O, with 1% in the two unmelted outer layers. A state's shares are as our DFT code divides it among the atoms, and another division would give other shares.\nEnergy to take in a cation from Lu₂O₃ (space group 206, relaxed in r²SCAN in VASP) and WO₃ (space group 14, relaxed in r²SCAN in VASP): +0.06 ± 0.03 eV. It includes what the fast quench leaves in the glass.\nr²SCAN's root mean square force on the melted atoms was 0.20 eV/Å before it relaxed them. The largest force left in a cell has a median of 0.10 eV/Å, and is at most 1.91.", "run_times": ["melt and quench of 2 cells with the learned potential PET-MAD, 64 runs (173 atoms): 2,756 to 6,761 s each on 4 vCPUs (AMD EPYC, Intel Xeon).", "r²SCAN relaxation in our DFT code, 127 runs (173 atoms): 136 to 1,190 s each on 16 vCPUs (AMD EPYC, Intel Xeon).", "HSE06 single point in our DFT code, 4 runs (173 atoms): 491 to 932 s each on 16 vCPUs (AMD EPYC, Intel Xeon)."]}